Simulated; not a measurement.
{"formula": "Mg8Pd2Zn", "space_group": "C2/m", "property": "surface energy and work function", "of": {"face": "(1 0 0)", "termination": "half a plane of Zn, with Mg at 0.35 Å beneath it as cut"}, "method": {"name": "r²SCAN on a slab", "program": "dft", "known_error": "In our r²SCAN tests, work functions were 0.2 eV too low on average and up to 0.7 (37 faces of 16 crystals), and five elements' mean surface energies within 21% of measurement; compounds' are untested."}, "notes": ["The surface stress is rough: in our test on one face of a metal, it went from 0.8 to 1.9 N/m with the mesh and the thickness.", "The cut leaves half of one plane on each side, and a face that ends in a whole plane can have very different values.", "The cut breaks 23.4 Mg–Mg (3.00 to 3.15 Å) and 13.3 Mg–Zn (2.78 to 2.90 Å) bonds per nm², for the two new faces together.", "The slab is bare and stoichiometric. A learned potential (PET-OMat) chose its cut and starting positions, from which r²SCAN relaxed it. A reconstruction may have been missed, and no other thickness was tried."], "structure": {"cell": {"a": 15.147, "b": 4.535, "c": 6.609, "beta": 112.72}, "sites": [["Mg", "4i", 0.11, 0, 0.4474], ["Mg", "4i", 0.1702, 0, 0.9313], ["Mg", "4i", 0.3173, 0, 0.7419], ["Mg", "4i", 0.4749, 0, 0.2457], ["Pd", "4i", 0.3144, 0, 0.3291], ["Zn", "2a", 0, 0, 0]], "relaxed_in": "r²SCAN", "starting_structure": "a calculated one from the Alexandria database", "slab": {"atoms": 44, "thickness_A": 14.0, "surface_cell": {"a": 6.61, "b": 9.07, "gamma": 90.0}}}, "values": {"surface_energy_J_per_m2": 0.99, "work_function_eV": 3.47, "tensile_surface_stress_averaged_over_directions_N_per_m": 0.2, "outer_atoms_move_out_from_slab_middle_A": {"Zn": -0.35}}, "ground_state": {"method": "r²SCAN", "program": "dft", "energy_above_hull_meV_per_atom": 30, "magnetic_order": "none"}, "notes_on_the_results": {"notes": ["Another cut of this face gives 0.91 J/m², as the mean of its two sides.", "Another cut of this face gives 0.96 J/m², as the mean of its two sides."]}, "run_times": {"this_property": ["The learned potential PET-OMat, first guess at the structure, which DFT may not use (11 atoms): 7 s on 4 vCPUs (Intel Xeon).", "The learned potential PET-OMat, screening and relaxations of candidate slabs, 3 runs (at most 112 atoms): from 60 s (1 face) to 13 min (15 faces) on 16 vCPUs (AMD EPYC), summing to 16 min.", "r²SCAN relaxation in a fixed cell, 5 runs (cell with vacuum): from 37 s (44 atoms, 24 k-points, 4 steps) to 73 s (33 atoms, 24 k-points, 4 steps) on 16 vCPUs, summing to 4.4 min.", "r²SCAN single point, 9 runs: from 22 s (11 atoms, 1,080 k-points) to 64 s (44 atoms, 54 k-points, cell with vacuum) on 16 vCPUs (AMD EPYC), summing to 5.9 min.", "Together these used 7.0 vCPU-hours.", "These runs were for 5 cuts of its faces together."]}}